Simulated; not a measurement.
{"formula": "MnSO4·5H2O", "space_group": "P-1", "property": "Bader charges", "method": {"name": "r²SCAN+U+rVV10 (U = 1.7 eV on Mn), with Bader's analysis of the density", "program": "our DFT code", "known_error": "In our tests on over 100 crystals, our DFT code's and VASP's mean charges of an element differed by 0.01 e in the median, and by about 0.3 e at most, in perchlorates, where our DFT code's match a calculation with all the electrons."}, "notes": ["Sites are numbered by element in the order of the structure's list, and are given only where an element's atoms differ by 0.05 e or more.", "A Bader charge is not an oxidation state: in a salt it's usually smaller, and in an alloy it also counts how the atoms share the space.", "Our own script averages the atoms' charges, and gives any maximum of the density on a bond between two like atoms of a non-metal or metalloid to those atoms.", "The remaining notes are on the crystal's structure and ground state.", "In our tests on oxides of divalent Mn or Ni, the gap in r²SCAN with a U was mostly too narrow, by up to 1.8 eV.", "r²SCAN+U+rVV10 can choose the wrong magnetic order, or give one to a crystal that really has none."], "caution": "The crystal's structure or ground state is in some doubt; see the notes after the results.", "structure": {"cell": {"a": 6.11, "b": 6.227, "c": 10.504, "alpha": 75.79, "beta": 82.08, "gamma": 70.4}, "sites": [["Mn", "1a", 0, 0, 0], ["Mn", "1g", 0, 0.5, 0.5], ["H", "2i", 0.0956, 0.33, 0.1046], ["H", "2i", 0.1365, 0.1398, 0.7097], ["H", "2i", 0.1774, 0.6201, 0.8754], ["H", "2i", 0.2236, 0.8036, 0.5139], ["H", "2i", 0.2551, 0.9317, 0.2964], ["H", "2i", 0.2672, 0.6126, 0.6466], ["H", "2i", 0.28, 0.12, 0.3625], ["H", "2i", 0.3693, 0.1408, 0.628], ["H", "2i", 0.3769, 0.1649, 0.8685], ["H", "2i", 0.4543, 0.8879, 0.8882], ["S", "2i", 0.3482, 0.531, 0.2122], ["O", "2i", 0.0313, 0.7295, 0.902], ["O", "2i", 0.156, 0.6969, 0.5791], ["O", "2i", 0.1758, 0.7679, 0.1776], ["O", "2i", 0.2011, 0.1771, 0.6206], ["O", "2i", 0.291, 0.4207, 0.3492], ["O", "2i", 0.324, 0.0278, 0.8981], ["O", "2i", 0.3308, 0.9526, 0.366], ["O", "2i", 0.3443, 0.3864, 0.1211], ["O", "2i", 0.4169, 0.4434, 0.7952]], "relaxed_in": "r²SCAN+U+rVV10 (U = 1.7 eV on Mn)", "starting_structure": "a measured one from the Crystallography Open Database"}, "values": {"mean_charges_e": {"Mn": 1.63, "H": 0.64, "S": 4.07, "O": -1.34}, "charges_of_unlike_sites_e": {"O1": -1.29, "O2": -1.28, "O3": -1.44, "O4": -1.27, "O5": -1.44, "O6": -1.29, "O7": -1.23, "O8": -1.42, "O9": -1.42}, "mean_basin_volumes_Å3": {"Mn": 10.0, "H": 1.8, "S": 3.6, "O": 16.8}}, "ground_state": {"method": "r²SCAN+U+rVV10", "program": "our DFT code", "energy_above_hull_meV_per_atom": 0, "magnetic_order": "ferromagnetic", "kind_of_order_is_decided_in_this_method": false}, "notes_on_the_results": {"notes": ["The remaining notes are on the crystal's structure and ground state.", "The magnetic order is undecided, since the lowest states are too close to rank with confidence.", "The gap depends on the order: in r²SCAN+U+rVV10 and on the same k-points, another state, with opposed spins and no net moment, has a gap that is 0.18 eV wider."]}, "run_times": {"this_property": ["Our DFT code, r²SCAN+U+rVV10 single point with Bader charges (42 atoms, 108 k-points, spin-polarised): 1.9 min on 16 vCPUs (AMD EPYC)."]}}